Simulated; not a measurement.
{"formula": "Ba3Al2As4", "space_group": "Pnma", "property": "surface energy and band edges", "of": {"face": "(0 1 1)", "termination": "Ba, with As at 0.12 Å beneath it as cut"}, "method": {"name": "r²SCAN+rVV10 on a slab, with HSE06 for the band edges that are marked so", "program": "dft", "known_error": "In our tests on ten faces, ionisation energies were on average 0.4 eV off in HSE06 and 0.8 in r²SCAN, and up to 1.1 and 1.7 too low (MgO), and seven faces' affinities 0.3 and 0.4 eV off on average, and up to 0.9 and 1.2; the surface energy is untested."}, "notes": ["The cut breaks 12.8 Ba–As (3.21 to 3.57 Å) and 3.2 Al–As (2.47 Å) bonds per nm², for the two new faces together.", "The slab is bare and stoichiometric. A learned potential (PET-OMat) chose its cut and starting positions, from which r²SCAN+rVV10 relaxed it, with its middle held. A reconstruction may have been missed.", "The remaining notes are on the crystal's structure and ground state.", "The gap in r²SCAN+rVV10 is typically 20 to 30% too narrow, by our tests."], "structure": {"cell": {"a": 7.441, "b": 11.796, "c": 11.88}, "sites": [["Ba", "4c", 0.0934, 0.25, 0.2384], ["Ba", "8d", 0.0807, 0.076, 0.8622], ["Al", "8d", 0.0593, 0.1256, 0.5374], ["As", "4c", 0.3148, 0.25, 0.4721], ["As", "4c", 0.4075, 0.25, 0.8258], ["As", "8d", 0.158, 0.559, 0.6136]], "relaxed_in": "r²SCAN+rVV10", "starting_structure": "a calculated one from the Materials Project", "slab": {"atoms": 108, "thickness_A": 25.1, "surface_cell": {"a": 7.44, "b": 16.74, "gamma": 90.0}}}, "values": {"surface_energy_J_per_m2": 0.79, "ionisation_energy_eV": 3.79, "electron_affinity_eV": 2.37, "ionisation_energy_hse06_eV": 3.92, "electron_affinity_hse06_eV": 2.17, "gap_at_face_eV": 1.43, "tensile_surface_stress_averaged_over_directions_N_per_m": 0.9, "outer_atoms_move_out_from_slab_middle_A": {"Ba": -0.2}}, "ground_state": {"method": "r²SCAN+rVV10", "program": "dft", "energy_above_hull_meV_per_atom": 0, "magnetic_order": "none"}, "notes_on_the_results": {"notes": ["Another cut of this face gives 0.78 J/m².", "The remaining notes are on the crystal's structure and ground state.", "An estimate puts this formula's other structure higher. It rests on a stored DFT result in the DFT code's r²SCAN, shifted by a fit to the scale of the DFT code's r²SCAN+rVV10. Only the shift depends on a structure that a learned potential relaxed."]}, "run_times": {"this_property": ["The learned potential PET-OMat, first guess at the structure, which DFT may not use (36 atoms): 15 s on 4 vCPUs (AMD EPYC).", "The learned potential PET-OMat, screening and relaxations of candidate slabs, 4 runs: from 49 s (at most 128 atoms, 1 face) to 7.2 min (at most 128 atoms, 12 faces) on 16 vCPUs, summing to 12 min.", "r²SCAN+rVV10 relaxation in a fixed cell, 10 runs (cell with vacuum): from 29 s (36 atoms, 6 k-points, 5 steps) to 1.8 min (108 atoms, 4 k-points, 5 steps) on 16 vCPUs, summing to 9.5 min.", "r²SCAN+rVV10 single point, 17 runs: from 12 s (36 atoms, 18 k-points) to 1.7 min (108 atoms, 6 k-points, cell with vacuum) on 16 vCPUs, summing to 10 min.", "r²SCAN+rVV10 single point (36 atoms, 4 k-points, cell with vacuum): 38 s on 4 vCPUs (AMD EPYC).", "r²SCAN+rVV10 single point with band energies, 7 runs: from 11 s (36 atoms, 12 k-points, bands at 1 k-point) to 4.4 min (108 atoms, 6 k-points, bands at 14 k-points, cell with vacuum) on 16 vCPUs (AMD EPYC), summing to 15 min.", "HSE06 single point (36 atoms, 4 k-points): 21 s on 32 vCPUs (AMD EPYC).", "HSE06 single point, 5 runs (cell with vacuum): from 70 s (36 atoms, 4 k-points) to 2.6 min (72 atoms, 2 k-points) on 16 vCPUs (AMD EPYC), summing to 9.4 min.", "Together these used 15 vCPU-hours.", "These runs were for 5 cuts of its faces together."]}}